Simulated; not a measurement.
{"formula": "CuAuO2", "space_group": "P6_3/mmc", "property": "magnetic ordering temperature, exchange couplings and magnons", "method": {"name": "r²SCAN linear response, with a classical Monte Carlo", "program": "The DFT code and UppASD 6.0.2"}, "notes": ["These values belong to the calculated collinear order, which may well not be the real one, and another order would have others.", "The spins are turned slightly, with all the electrons free to relax, and the energy is mapped on E = −Σ J e·e over pairs of unit vectors, so a positive J favours parallel spins.", "The model leaves out anisotropy, which can hold a collinear order against a small gain.", "The Curie–Weiss temperature is much rougher than an ordering temperature, and can have the wrong sign where couplings compete.", "A coupling's neighbours are the number of such pairs that an atom of its first site has, on average.", "The values leave out spin–orbit coupling.", "The remaining notes are on the crystal's structure and ground state.", "Without a U, r²SCAN can turn an insulating oxide or halide with moments into a metal.", "r²SCAN can give a metal moments that are too large, or that the real one lacks, and can choose the wrong order."], "caution": "Some of these results are doubtful; see the notes after them.", "structure": {"cell": {"a": 2.985, "c": 12.142}, "sites": [["Cu", "2a", 0, 0, 0], ["Au", "2c", "1/3", "2/3", 0.25], ["O", "4f", "1/3", "2/3", 0.0836]], "relaxed_in": "r²SCAN", "starting_structure": "a calculated one from the Alexandria database"}, "values": {"curie_temperature_K": null, "mean_field_temperature_K": null, "curie_weiss_temperature_K": 245, "model_keeps_the_order": false, "magnon_bandwidth_meV": null, "mean_spins_with_what_they_induce_μB": {"Cu": 1.68}, "chief_couplings": [{"pair": "Cu–Cu", "distance_Å": 2.98, "neighbours": 6, "J_meV": 14.9}, {"pair": "Cu–Cu", "distance_Å": 5.17, "neighbours": 6, "J_meV": -1.2}, {"pair": "Cu–Cu", "distance_Å": 5.97, "neighbours": 6, "J_meV": -3.6}, {"pair": "Cu–Cu", "distance_Å": 6.07, "neighbours": 2, "J_meV": 4.2}, {"pair": "Cu–Cu", "distance_Å": 7.9, "neighbours": 12, "J_meV": -0.36}]}, "ground_state": {"method": "r²SCAN", "program": "dft", "energy_above_hull_meV_per_atom": 0, "magnetic_order": "ferromagnetic", "kind_of_order_is_decided_in_this_method": false}, "notes_on_the_results": {"notes": ["An oxide or a halide without a gap is often a false metal, whose couplings can be far from the real crystal's.", "In this calculation it is a metal. The moment on O (0.36 μB) counts as induced, and not as a spin. Induced moments are by Hirshfeld's partitioning.", "All of one atom's couplings add up to: Cu +63.4 meV. The model fades them out between 12 and 24 Å, and each sum is of the faded ones, though the chief couplings are given whole.", "Cooled in UppASD, the model ends in a spiral with a period of about 16 Å, 2.9 meV per spin below this order. That gain is 8.3% of the cooled state's energy. In that state the Cu–Cu pairs at 2.98 Å that are parallel in this order have a mean cosine of +0.70, and the Cu–Cu pairs at 5.97 Å that are parallel in this order have a mean cosine of +0.06.", "In a classical Monte Carlo (UppASD) the cooled state orders at 105 K, against 266 K in mean field. Since that state isn't the collinear order that was calculated, neither of its temperatures is given as a value. Couplings from small turns may not hold so far from the calculated order, so they suggest only that turning some spins would lower it.", "The response is on a k-mesh of 1,156 points, with a smearing of 0.1 eV.", "A metal's distant couplings converge slowly. In our test on 142 metals of up to 16 atoms, by the force theorem, a k-mesh 1.5 times as fine, with the couplings faded out by 36 Å, changed the mean-field temperature by a median 1%. It changed those stiffnesses and magnon speeds that we would give as values by a median 3%, and one in ten by over 14%, and it reversed the order's stability against small turns in 9 of the metals.", "The remaining notes are on the crystal's structure and ground state.", "The magnetic order is undecided, since the lowest states are too close to rank with confidence.", "A non-collinear magnetic order, of which none was calculated, is likely to be lower."]}, "run_times": {"this_property": ["r²SCAN single point (8 atoms, 243 k-points, spin-polarised, light settings): 11 s on 4 vCPUs (Intel Xeon).", "r²SCAN single point with exchange couplings (8 atoms, 1,156 k-points, spin-polarised): 6.8 min on 8 vCPUs (Intel Xeon).", "UppASD, classical Heisenberg Monte Carlo temperature scan with the model's ground state (2 spins and 1,194 couplings per cell, supercells of some thousands of spins): 6.9 min on 4 vCPUs (AMD EPYC).", "Together these used 82 vCPU-minutes."]}}